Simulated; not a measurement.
{"formula": "Ti4Cu2N", "space_group": "Fd-3m", "property": "relaxed structure and formation energy", "method": {"name": "r²SCAN", "program": "dft", "known_error": "On alloys and other crystals with few anions or none in our tests, it missed measured formation enthalpies by 0.05 eV per atom and volumes by 1.5% on average. Its competing phases and elements may have used any of our builds. Put on one zero, their energies agreed within 0.13 meV per atom in nine of ten, but about one magnetic run in fifty ended in another state."}, "notes": ["A learned potential took the relaxation's first steps, and DFT finished it. No distortion of lower symmetry was looked for, except any that an order of spins or orbitals brings, so the crystal may be unstable against one.", "The hull is built from a list of measured and predicted phases of these elements, in the same method. Most of those were relaxed by a learned potential and then loosely by DFT, which in a few left the potential's cell as it was.", "In our tests the cohesive energies of 22 transition metals missed by 0.4 eV per atom on average, and a compound carries its elements' errors in proportion.", "The states at the Fermi level are averaged over about 0.1 eV.", "A label such as Ti1 counts that element's sites, in the structure's order.", "The formation energy is relative to ω-Ti (lower in r²SCAN than its usual form), fcc Cu and N₂ molecules.", "Our list of phases has no other structure of this formula, so none was compared.", "r²SCAN can give a metal moments that are too large, or that the real one lacks, and can choose the wrong order."], "structure": {"origin_choice": 2, "cell": {"a": 11.4}, "sites": [["Ti", "16c", 0, 0, 0], ["Ti", "48f", 0.4437, 0.125, 0.125], ["Cu", "32e", 0.2083, 0.2083, 0.2083], ["N", "16d", 0.5, 0.5, 0.5]], "relaxed_in": "r²SCAN", "before_relaxation": {"source": "a calculated one from the Alexandria database", "space_group": "Fd-3m", "origin_choice": 2, "cell": {"a": 11.452}, "sites": [["Ti", "16c", 0, 0, 0], ["Ti", "48f", 0.4457, 0.125, 0.125], ["Cu", "32e", 0.2082, 0.2082, 0.2082], ["N", "16d", 0.5, 0.5, 0.5]]}}, "values": {"formation_energy_eV_per_atom": -0.723, "energy_above_hull_meV_per_atom": 0, "cohesive_energy_eV_per_atom": 5.2, "band_gap_eV": 0.0, "states_at_fermi_level_per_eV_per_atom": 0.55, "unenhanced_sommerfeld_coefficient_mJ_per_K2_per_mol_of_atoms": 1.29, "density_g_per_cm3": 5.96, "volume_Å3_per_atom": 13.23, "magnetic_order": "ferromagnetic", "kind_of_order_is_decided_in_this_method": true, "net_moment_μB_per_formula_unit": 2.29, "dimensions_of_bonding": 3, "is_polar": false, "nearest_neighbours_Å": {"Ti–N": 2.11, "Ti–Cu": 2.47}, "neighbours": {"Ti1": "6 Cu at 2.47 Å and 6 Ti at 2.99 Å [icosahedron]", "Ti2": "2 N at 2.11 Å (145° apart), 4 Cu (2 at 2.69 and 2 at 3.00 Å) and 10 Ti (4 at 2.92, 2 at 2.99 and 4 at 3.06 Å)", "Cu": "9 Ti (3 at 2.47, 3 at 2.69 and 3 at 3.00 Å) and 3 Cu at 2.69 Å", "N": "6 Ti at 2.11 Å [NTi₆ octahedron]"}, "lowest_mixture_of_other_formulas": [{"formula": "Ti3CuN", "space_group": "Cmcm", "share_of_atoms": 0.714, "formation_energy_eV_per_atom": -0.941, "structure_is_from": "Alexandria"}, {"formula": "TiCu", "space_group": "P4/nmm", "share_of_atoms": 0.286, "formation_energy_eV_per_atom": -0.143, "structure_is_from": "the Materials Project"}], "energy_above_that_mixture_meV_per_atom": -9}, "run_times": {"relaxation_and_ground_state": ["The learned potential PET-MAD, first guess at the structure, which DFT may not use (28 atoms): 11 s on 4 vCPUs (Intel Xeon).", "r²SCAN single point, 2 runs (28 atoms): 28 s (5×5×5 k-mesh, light settings) and 33 s (3×3×3 k-mesh, spin-polarised) on 4 vCPUs (Intel Xeon).", "r²SCAN single point, 9 runs (spin-polarised): from 10 s (28 atoms, 6×6×6 k-mesh) to 3.4 min (56 atoms, 64 k-points, light settings) on 16 vCPUs, summing to 7.0 min.", "r²SCAN relaxation, 2 runs (28 atoms, 5×5×5 k-mesh, spin-polarised): 37 s (5 steps) and 46 s (2 steps) on 16 vCPUs (Intel Xeon).", "r²SCAN single point with band energies (28 atoms, 6×6×6 k-mesh, bands at 29 k-points, spin-polarised): 53 s on 16 vCPUs (Intel Xeon).", "Together these used 2.6 vCPU-hours."]}}